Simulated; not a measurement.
{"formula": "SrVSiO5", "space_group": "C2/c", "property": "band gap", "method": {"name": "HSE06, without phonons or spin–orbit coupling", "program": "dft", "known_error": "In our tests on seven magnetic oxides of Ti or V, HSE06's gap was 0.9 to 2.2 eV wider than the measured one."}, "notes": ["Whether the gap is direct is judged in the zone of the magnetic cell, which is twice as large as the crystal's primitive cell and folds its bands.", "HSE06 can hold up moments and open a false gap in a compound that is really a metal, as many with one d electron or a mixed valence are.", "The remaining notes are on the crystal's structure and ground state.", "r²SCAN+U can choose the wrong magnetic order, or give one to a crystal that really has none.", "A U can give moments to a compound with one d electron that really has none, as it does the metal SrVO₃, and VO₂, whose ions really pair."], "values": {"band_gap_eV": 2.36, "gap_type": "indirect, but nearly direct", "least_direct_gap_eV": 2.38, "sizes_of_the_largest_moments_within_atomic_spheres_μB": {"V": 0.78}}, "structure": {"cell": {"a": 6.655, "b": 8.904, "c": 6.986, "beta": 113.24}, "sites": [["Sr", "4e", 0, 0.3337, 0.25], ["V", "4a", 0, 0, 0], ["Si", "4e", 0, 0.6873, 0.25], ["O", "4e", 0, 0.0552, 0.25], ["O", "8f", 0.0948, 0.2073, 0.6118], ["O", "8f", 0.1893, 0.4249, 0.9057]], "relaxed_in": "r²SCAN+U (U = 1 eV on V)", "starting_structure": "a calculated one from the Alexandria database"}, "ground_state": {"method": "r²SCAN+U", "program": "dft", "energy_above_hull_meV_per_atom": 11, "band_gap_eV": 0.88, "magnetic_order": "antiferromagnetic"}, "run_times": {"this_property": ["HSE06 single point with band energies (32 atoms, 24 k-points, bands at 6 k-points, spin-polarised): 2.1 min on 16 vCPUs (AMD EPYC)."]}}